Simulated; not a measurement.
{"formula": "CsCdMnCl6", "space_group": "C2", "property": "band gap", "method": {"name": "HSE06, without phonons or spin–orbit coupling", "program": "dft", "known_error": "In our tests on 44 magnetic insulators of 3d metals, HSE06 missed the measured gap, mostly an edge of absorption, by 0.7 eV on average, and was usually too wide."}, "notes": ["The least direct gap is taken within one spin.", "HSE06's band edges were sought on its k-mesh, at points where the ground state's bands lie at or near their edges, and where its own levels pointed to a narrower gap. So a place that symmetry doesn't fix is usually taken from those bands, and is only rough.", "Coordinates of k are in the reciprocal axes of the conventional cell.", "The remaining notes are on the crystal's structure and ground state.", "r²SCAN+U+rVV10 can choose the wrong magnetic order, or give one to a crystal that really has none."], "caution": "The crystal's structure or ground state is in some doubt; see the notes after the results.", "structure": {"cell": {"a": 6.79, "b": 10.807, "c": 7.725, "beta": 93.79}, "sites": [["Cs", "2a", 0, 0, 0], ["Cd", "2b", 0, 0.6736, 0.5], ["Mn", "2b", 0, 0.3197, 0.5], ["Cl", "4c", 0.1398, 0.4735, 0.6746], ["Cl", "4c", 0.1709, 0.1732, 0.6709], ["Cl", "4c", 0.2098, 0.8061, 0.7089]], "relaxed_in": "r²SCAN+U+rVV10 (U = 1.7 eV on Mn)", "starting_structure": "a calculated one from the Alexandria database"}, "values": {"band_gap_eV": 2.04, "gap_type": "indirect, but nearly direct", "valence_top_at": "Γ", "conduction_bottom_at": "near k = (0, 0.59, 0.5)", "least_direct_gap_eV": 2.06, "least_direct_gap_at": "near k = (0, 0.56, 0.5)", "sizes_of_the_largest_moments_within_atomic_spheres_μB": {"Mn": 3.75}}, "ground_state": {"method": "r²SCAN+U+rVV10", "program": "dft", "energy_above_hull_meV_per_atom": 59, "band_gap_eV": 0.94, "magnetic_order": "ferromagnetic", "kind_of_order_is_decided_in_this_method": false}, "notes_on_the_results": {"notes": ["Both edges belong to the majority spin.", "The remaining notes are on the crystal's structure and ground state.", "The magnetic order is undecided, since the lowest states are too close to rank with confidence."]}, "run_times": {"this_property": ["HSE06 single point with band energies (9 atoms, 24 k-points, bands at 4 k-points, spin-polarised): 46 s on 16 vCPUs (Intel Xeon)."]}}